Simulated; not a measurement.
{"material": "amorphous SiO₂/largely crystalline HfO₂ with an oxide layer of 75% Ac and 25% Eu", "family": "dipole layers between amorphous silica and largely crystalline hafnia", "design": {"dopant": "Eu", "codopant": "Ac", "share": 75}, "added_cations_1e14_per_cm2": {"Ac": 5.44, "Eu": 1.81}, "method": "Learned potentials made this structure. NEP89 quenched the two films, and PET-MAD relaxed them, and then, with every mass set to 25 u, melted the middle of the stack at 5000 K, held it at 3200 K for 4.5 ps, cooled it to 1400 K in 9 ps and then to 100 K, and relaxed it. r²SCAN in VASP at 420 eV (PAW, Γ point, dipole correction) then relaxed it for up to 12 steps, towards 0.12 eV/Å. Atoms tagged 0 stayed where the potentials put them, and those tagged 2 moved as one body. A threshold shift is the vacuum step of a blank, which is the same stack with a layer of HfO₂, less this stack's. The learned potential is poor for open 4f shells, so it melted Y in place of Eu, and only the DFT relaxation tells the two apart. There Eu is trivalent, with its 4f electrons held in the core, so their levels are left out of the gap. Our DFT code has no PAW file of Eu, Gd or Yb with 4f in the core, so VASP calculated these cells. The undoped ones are our DFT code's.", "check_against_measurements": "This method missed its check: for six elements, differences between mean shifts were 0.32 V off, where 0.25 was allowed and predicting no change gives 0.44. That supports a large change's direction, and not its size. The other quantities are unchecked. No measured shift was compared for Ac. No measured shift was compared for Eu.", "limits": "There is no silicon channel, gate metal or fixed charge, and the layer was put at the interface by hand. The potentials have no explicit long-range electrostatics. PET-MAD's energies favour large dipoles more than r²SCAN's do, so it probably exaggerates differences between layers. The slab's free faces can set its gap. The melt's height is fixed by an assumed volume for each oxide, which the added thickness mostly repeats.", "note": "This is one small glass. Its step scatters from glass to glass by 0.6 to 1.2 V, depending on the layer, so only the mean of many is a prediction. A state's shares are of its weight inside VASP's PAW spheres, and another division would give other shares.", "zero_of_the_shifts": "The blank only adds HfO₂ to HfO₂, which should shift nothing, yet its vacuum step lies 0.26 ± 0.05 V from that of the stack with no layer, for an unknown cause. So the zero of these shifts is unsure by about that much, and those from the blank were mostly more negative than the measured ones.", "threshold_shift_of_all_cells_V": {"mean": -0.591, "standard_error": 0.068, "cells": 127, "mean_from_the_stack_with_no_layer": -0.326}, "r2SCAN": {"vacuum_step_hafnia_less_silica_eV": -1.75, "slab_gap_eV": 4.178, "highest_filled_state_shares": {"O": 0.93, "Si": 0.01, "Hf": 0.01, "Eu": 0.01, "Ac": 0.05}, "lowest_empty_state_shares": {"O": 0.14, "Si": 0.0, "Hf": 0.86, "Eu": 0.0, "Ac": 0.0}, "threshold_shift_V": 0.131, "largest_force_left_eV_per_angstrom": 0.404, "dopants": {"Ac": {"effective_coordination_number": 5.61, "oxygen_bond_angstrom": 2.519, "share_of_its_oxygens_on_Si": 0.54, "share_of_its_oxygens_on_Hf": 0.43}, "Eu": {"effective_coordination_number": 5.95, "oxygen_bond_angstrom": 2.353, "share_of_its_oxygens_on_Si": 0.64, "share_of_its_oxygens_on_Hf": 0.29}}, "Si_O_Si_bridges": 42, "oxygens_on_one_Si": 13, "O_O_bonds": 0}, "structure_from_the_learned_potentials": {"cell_angstrom": [10.5, 10.5, 30.0], "elements": "O O O O O O Si Si O Si Si O Si Si O O O Si O O O O O Si O Si O O O O O O Si O O Si Si Si O Si O O O O Si O O O Si O O Si Si Si O Si O O O Si O Si O O O Si O O O Si O O O Hf O Hf O O Hf O O O O O Hf Hf O O O O O O Hf O Hf O O O O Hf O O O O O O Hf Hf Hf Hf O O Hf O O O Hf Hf O O O Hf O O O Hf Hf Hf O Hf O O O Hf Hf O O Hf O O O O O Hf O O Eu O Ac Ac O O O O Ac Ac O Ac O Eu Ac O O O", "tags": "01001011010111000000111110000110010111011001010100001110001000111111111121122112221212221211211211112221111212112222212221212222212112111211211111111111111111111111", "positions_angstrom": [[6.141, 8.973, 7.531], [10.275, 3.31, 12.256], [9.391, 1.949, 9.291], [10.166, 5.298, 6.485], [0.962, 7.683, 10.056], [6.963, 2.756, 8.644], [8.344, 3.204, 9.388], [10.139, 10.466, 12.272], [1.742, 6.793, 5.713], [4.526, 8.666, 10.649], [8.683, 5.002, 7.091], [8.76, 0.263, 11.37], [5.253, 5.174, 13.139], [3.247, 7.479, 13.13], [5.403, 3.307, 6.686], [3.148, 7.397, 7.89], [1.824, 9.548, 8.214], [3.17, 6.574, 6.485], [3.683, 3.306, 8.664], [4.172, 9.455, 9.281], [6.772, 10.03, 13.752], [5.234, 3.583, 13.559], [8.961, 2.902, 15.948], [3.313, 3.445, 10.227], [5.176, 7.285, 10.185], [0.199, 6.823, 6.236], [8.494, 9.266, 6.807], [4.538, 7.1, 5.757], [6.724, 8.22, 5.236], [3.539, 5.064, 10.47], [0.681, 1.475, 15.948], [7.877, 6.436, 6.87], [0.592, 8.653, 8.801], [1.615, 6.878, 12.666], [10.077, 9.801, 9.285], [9.038, 0.41, 9.748], [0.547, 7.497, 11.612], [6.228, 8.733, 12.973], [7.638, 0.006, 9.046], [8.624, 6.611, 12.995], [5.68, 9.455, 11.528], [3.407, 5.007, 6.737], [8.854, 4.558, 8.665], [9.67, 6.633, 11.74], [5.357, 8.448, 6.174], [8.286, 4.97, 13.108], [4.016, 9.436, 6.516], [1.772, 3.137, 10.592], [8.147, 7.855, 6.025], [7.968, 3.675, 6.406], [6.979, 1.038, 6.698], [7.304, 10.127, 7.519], [1.13, 2.441, 11.908], [4.997, 5.702, 10.172], [4.912, 8.06, 13.627], [4.506, 4.257, 7.653], [0.11, 7.644, 7.638], [5.345, 5.358, 8.566], [7.371, 7.608, 12.666], [3.329, 9.028, 7.965], [9.567, 7.525, 5.257], [6.842, 2.643, 7.034], [7.956, 3.362, 10.97], [7.933, 2.474, 13.391], [3.324, 8.365, 11.699], [8.709, 3.533, 12.439], [4.322, 2.504, 11.029], [0.182, 7.778, 20.261], [5.802, 5.266, 11.574], [0.068, 2.963, 16.17], [0.174, 8.971, 12.143], [0.674, 0.934, 11.486], [10.414, 3.757, 24.762], [4.818, 0.793, 16.808], [3.49, 0.284, 21.138], [10.412, 10.447, 23.237], [5.163, 9.329, 22.949], [6.876, 5.903, 20.769], [4.954, 6.795, 20.593], [5.162, 6.607, 22.75], [5.163, 4.077, 22.94], [6.911, 3.758, 24.76], [3.581, 0.735, 15.252], [8.662, 9.332, 22.944], [5.162, 1.939, 20.672], [6.912, 5.196, 23.23], [10.415, 6.563, 24.702], [10.41, 1.314, 24.714], [6.912, 2.834, 21.098], [1.662, 9.327, 22.945], [10.376, 5.394, 21.12], [3.471, 5.49, 21.154], [1.662, 7.855, 24.334], [5.371, 3.43, 19.214], [3.561, 4.132, 18.535], [8.664, 4.082, 22.948], [0.477, 3.345, 17.687], [5.438, 8.598, 19.851], [1.897, 0.2, 19.09], [6.897, 9.878, 19.126], [5.17, 1.356, 22.753], [8.663, 6.61, 22.747], [3.41, 9.003, 24.764], [6.915, 0.289, 21.015], [5.122, 0.676, 19.021], [6.597, 9.955, 17.1], [6.974, 4.626, 18.999], [1.663, 2.608, 24.338], [8.865, 6.902, 20.597], [5.162, 7.856, 24.337], [10.059, 0.194, 13.847], [6.732, 5.051, 17.08], [10.415, 5.194, 23.231], [3.413, 6.561, 24.706], [1.667, 6.604, 22.748], [10.411, 9.004, 24.761], [3.412, 10.441, 23.236], [3.633, 9.635, 19.351], [6.912, 6.564, 24.705], [6.913, 9.005, 24.762], [8.664, 1.362, 22.753], [1.652, 1.423, 20.687], [1.664, 4.075, 22.944], [8.528, 0.599, 18.906], [3.414, 3.755, 24.761], [3.414, 5.193, 23.231], [8.662, 7.86, 24.332], [5.164, 2.61, 24.335], [3.415, 1.313, 24.705], [8.566, 1.735, 20.636], [1.659, 1.355, 22.756], [8.912, 5.754, 18.97], [8.194, 8.397, 19.479], [6.913, 10.448, 23.238], [10.275, 4.215, 19.281], [10.391, 0.227, 21.084], [1.711, 5.16, 19.121], [8.663, 2.609, 24.339], [6.051, 5.747, 14.451], [8.45, 3.264, 19.133], [6.917, 1.315, 24.713], [0.034, 2.698, 20.562], [6.213, 1.893, 15.786], [1.685, 6.46, 20.652], [0.77, 4.128, 15.262], [3.388, 5.246, 16.666], [7.094, 3.878, 15.246], [9.292, 7.01, 14.388], [10.376, 9.532, 18.68], [4.979, 6.926, 16.402], [3.757, 5.858, 13.281], [3.026, 7.852, 20.082], [3.751, 2.541, 17.303], [4.892, 5.886, 18.826], [8.224, 0.514, 15.456], [0.809, 6.618, 15.4], [2.094, 2.29, 13.15], [3.112, 3.224, 14.994], [3.896, 9.403, 17.39], [1.614, 10.219, 15.095], [5.992, 1.556, 12.168], [0.501, 8.838, 16.42], [2.623, 8.067, 14.563], [3.144, 2.755, 20.189]]}, "structure_after_r2SCAN": {"cell_angstrom": [10.5, 10.5, 30.0], "elements": "O O O O O O Si Si O Si Si O Si Si O O O Si O O O O O Si O Si O O O O O O Si O O Si Si Si O Si O O O O Si O O O Si O O Si Si Si O Si O O O Si O Si O O O Si O O O Si O O O Hf O Hf O O Hf O O O O O Hf Hf O O O O O O Hf O Hf O O O O Hf O O O O O O Hf Hf Hf Hf O O Hf O O O Hf Hf O O O Hf O O O Hf Hf Hf O Hf O O O Hf Hf O O Hf O O O O O Hf O O Eu O Ac Ac O O O O Ac Ac O Ac O Eu Ac O O O", "tags": "01001011010111000000111110000110010111011001010100001110001000111111111121122112221212221211211211112221111212112222212221212222212112111211211111111111111111111111", "positions_angstrom": [[6.141, 8.973, 7.531], [10.29, 3.311, 12.218], [9.391, 1.949, 9.291], [10.166, 5.298, 6.485], [1.041, 7.749, 10.08], [6.963, 2.756, 8.644], [8.339, 3.204, 9.392], [10.214, 10.552, 12.206], [1.742, 6.793, 5.713], [4.655, 8.79, 10.639], [8.683, 5.002, 7.091], [8.812, 0.268, 11.366], [5.484, 5.514, 13.054], [3.381, 7.769, 13.102], [5.403, 3.307, 6.686], [3.148, 7.397, 7.89], [1.824, 9.548, 8.214], [3.17, 6.574, 6.485], [3.683, 3.306, 8.664], [4.172, 9.455, 9.281], [7.033, 10.099, 13.742], [5.375, 3.99, 13.608], [9.16, 3.273, 15.998], [3.397, 3.473, 10.252], [5.176, 7.358, 10.171], [0.199, 6.823, 6.236], [8.494, 9.266, 6.807], [4.538, 7.1, 5.757], [6.724, 8.22, 5.236], [3.639, 5.089, 10.512], [0.934, 1.966, 15.954], [7.877, 6.436, 6.87], [0.592, 8.653, 8.801], [1.78, 7.083, 12.715], [10.077, 9.801, 9.285], [9.032, 0.411, 9.748], [0.662, 7.591, 11.645], [6.48, 8.888, 12.841], [7.638, 0.006, 9.046], [8.744, 6.684, 12.97], [5.871, 9.574, 11.428], [3.407, 5.007, 6.737], [8.854, 4.558, 8.665], [9.855, 6.647, 11.775], [5.357, 8.448, 6.174], [8.37, 5.046, 13.035], [4.016, 9.436, 6.516], [1.854, 3.22, 10.655], [8.147, 7.855, 6.025], [7.968, 3.675, 6.406], [6.979, 1.038, 6.698], [7.304, 10.127, 7.519], [1.127, 2.438, 11.862], [5.061, 5.772, 10.15], [5.103, 8.348, 13.547], [4.506, 4.257, 7.653], [0.11, 7.644, 7.638], [5.345, 5.358, 8.566], [7.581, 7.742, 12.488], [3.329, 9.028, 7.965], [9.567, 7.525, 5.257], [6.842, 2.643, 7.034], [7.983, 3.453, 10.939], [7.973, 2.562, 13.398], [3.43, 8.641, 11.694], [8.719, 3.568, 12.384], [4.375, 2.564, 11.115], [0.146, 8.678, 19.935], [5.975, 5.437, 11.493], [0.251, 3.422, 16.202], [0.214, 9.038, 12.203], [0.738, 0.952, 11.312], [10.393, 4.802, 24.399], [4.894, 1.531, 16.505], [3.491, 1.284, 20.802], [10.391, 11.493, 22.873], [5.142, 10.374, 22.586], [6.844, 6.758, 20.495], [4.916, 7.664, 20.196], [5.141, 7.652, 22.387], [5.142, 5.123, 22.577], [6.889, 4.803, 24.396], [4.04, 1.371, 14.697], [8.641, 10.378, 22.581], [5.116, 2.849, 20.272], [6.891, 6.241, 22.867], [10.394, 7.609, 24.339], [10.389, 2.359, 24.35], [6.896, 3.818, 20.548], [1.64, 10.373, 22.582], [10.396, 6.317, 20.781], [3.413, 6.441, 20.829], [1.64, 8.9, 23.97], [5.273, 4.246, 18.782], [3.506, 4.928, 18.057], [8.642, 5.128, 22.584], [0.74, 3.864, 17.706], [5.389, 9.493, 19.602], [1.865, 1.068, 18.863], [6.872, 10.706, 18.86], [5.149, 2.402, 22.389], [8.641, 7.655, 22.384], [3.388, 10.049, 24.401], [6.887, 1.266, 20.708], [5.13, 1.528, 18.704], [6.482, 10.51, 16.911], [6.993, 5.308, 18.873], [1.641, 3.654, 23.975], [8.851, 7.763, 20.234], [5.141, 8.902, 23.973], [10.266, 0.485, 13.743], [6.773, 5.671, 16.937], [10.393, 6.239, 22.867], [3.392, 7.606, 24.342], [1.646, 7.65, 22.384], [10.39, 10.05, 24.398], [3.391, 11.487, 22.872], [3.609, 10.56, 19.045], [6.89, 7.609, 24.342], [6.892, 10.051, 24.399], [8.642, 2.407, 22.39], [1.62, 2.388, 20.326], [1.643, 5.12, 22.58], [8.477, 1.424, 18.575], [3.392, 4.8, 24.398], [3.392, 6.239, 22.868], [8.64, 8.905, 23.969], [5.143, 3.655, 23.972], [3.394, 2.358, 24.342], [8.6, 2.601, 20.249], [1.637, 2.4, 22.392], [8.893, 6.547, 18.683], [8.158, 9.241, 19.175], [6.892, 11.493, 22.874], [10.324, 5.079, 19.011], [10.326, 1.212, 20.738], [1.648, 6.162, 18.682], [8.642, 3.655, 23.976], [6.34, 6.195, 14.255], [8.574, 4.065, 18.761], [6.896, 2.36, 24.35], [0.013, 3.669, 20.378], [6.445, 2.366, 15.63], [1.668, 7.401, 20.271], [0.807, 4.62, 15.249], [3.368, 5.935, 16.3], [7.348, 4.359, 15.205], [9.332, 7.054, 14.402], [10.397, 10.412, 18.322], [5.199, 7.55, 16.035], [3.97, 6.176, 13.201], [3.0, 8.768, 19.72], [3.774, 3.267, 16.858], [4.812, 6.71, 18.497], [8.44, 0.918, 15.318], [0.929, 7.174, 15.49], [2.01, 2.192, 13.179], [3.04, 3.903, 14.573], [3.658, 10.4, 17.08], [1.899, 10.812, 14.872], [5.647, 1.63, 12.792], [0.538, 9.463, 16.223], [2.824, 8.48, 14.492], [3.088, 3.687, 19.81]]}, "run_times": ["melt and quench of 2 cells with the learned potential PET-MAD, 64 runs (164 atoms): 3,180 to 7,196 s each on 4 vCPUs (AMD EPYC).", "r²SCAN relaxation in VASP, 128 runs (164 atoms): 1,221 to 12,076 s each on 16 vCPUs (AMD EPYC, Intel Xeon).", "HSE06 single point in VASP, 4 runs (164 atoms): 1,514 to 2,201 s each on 16 vCPUs (AMD EPYC)."]}